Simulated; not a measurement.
{"formula": "La2Pd4As3Te", "space_group": "P-4m2", "property": "plasma frequency and Fermi velocity", "method": {"name": "r²SCAN", "program": "The DFT code and BoltzTraP2 26.3.1", "known_error": "In our tests on 28 metals, its plasma frequencies missed the measured ones by 13% in the median and were mostly too high, most of all in the magnets Fe and FeSn, at 1.7 and 2.6 times the measured."}, "notes": ["BoltzTraP2 interpolated the bands from 1617 irreducible k-points. The sums over the Fermi surface are at 300 K, without spin–orbit coupling. The plasma frequency is Drude's, unscreened. All electrons are taken to have one mean free path λ, which isn't calculated. Correlations that make electrons heavier are left out."], "values": {"plasma_frequency_eV": 3.84, "rms_fermi_velocity_1e5_m_per_s": 5.02, "resistivity_times_mean_free_path_1e-16_ohm_m2": 18.0, "lowest_plasma_frequency_eV": 3.14, "highest_plasma_frequency_eV": 4.15, "resistivity_times_mean_free_path_along_best_axis_1e-16_ohm_m2": 15.7, "resistivity_times_mean_free_path_along_worst_axis_1e-16_ohm_m2": 24.9}, "structure": {"cell": {"a": 4.522, "c": 10.156}, "sites": [["La", "2g", 0, 0.5, 0.2342], ["Pd", "1a", 0, 0, 0], ["Pd", "1b", 0.5, 0.5, 0], ["Pd", "2g", 0, 0.5, 0.633], ["As", "1c", 0.5, 0.5, 0.5], ["As", "2g", 0, 0.5, 0.8751], ["Te", "1d", 0, 0, 0.5]], "relaxed_in": "r²SCAN", "starting_structure": "a calculated one from the Alexandria database"}, "ground_state": {"method": "r²SCAN", "program": "dft", "energy_above_hull_meV_per_atom": 124, "magnetic_order": "none"}, "notes_on_the_results": {"notes": ["The plasma frequency is 4.15 eV in the ab plane and 3.14 along c, with a root mean square of 3.84. On their own k-mesh, these sums have 0.47 states per eV and atom at the Fermi level.", "The resistivity times λ is 15.7 × 10⁻¹⁶ Ω m² in the ab plane and 24.9 along c, with a harmonic mean of 18.0."]}, "run_times": {"this_property": ["r²SCAN single point with band energies (10 atoms, 216 k-points, bands at 50 k-points): 27 s on 4 vCPUs (AMD EPYC).", "r²SCAN single point with band energies, 9 runs (10 atoms, 216 k-points): from 13 s (bands at 105 k-points) to 48 s (bands at 654 k-points) on 16 vCPUs (AMD EPYC), summing to 5.0 min.", "BoltzTraP2, band interpolation and Boltzmann transport, 5 runs (10 atoms, 6 bands): from 4 s (105 irreducible k-points) to 24 s (1,617 irreducible k-points) on 4 vCPUs (Intel Xeon), summing to 45 s.", "Together these used 85 vCPU-minutes."]}}